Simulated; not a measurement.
{"formula": "AlI3", "space_group": "P2_1/c", "property": "relaxed structure and ground state", "method": {"name": "B3LYP", "program": "dft", "in_general": "The crystal is relaxed with density functional theory in a plane-wave PAW code, using B3LYP, a hybrid functional that was fitted to molecules, with a fifth of exact exchange, with spin. DFT starts from a learned potential's guess (PET-MAD or PET-OMat) where that lies near the starting structure, and from the starting structure too where the guess goes far. A few collinear magnetic orders are tried wherever a moment survives, and the relaxation keeps the starting symmetry unless such an order lowers it. All this is at 0 K, for perfectly ordered crystals, without zero-point energy, spin–orbit coupling, a Hubbard U or long-range dispersion forces. Here r²SCAN relaxes each crystal first and searches its magnetic orders. B3LYP then relaxes it again on a coarser k-mesh, and its energy is corrected to the usual mesh by the change that r²SCAN shows between the two. In HSE06, where we tested it, that leaves an error of about 2 meV per atom in an insulator, and up to 20 in a metal. Where both functionals give a crystal no moments and a gap of over 0.15 eV, and r²SCAN shows that the coarser mesh displaces its structure, that is corrected in the same way.", "caveats": ["Spin–orbit coupling, which is left out, may narrow this gap. In our tests on 207 iodides, pooled over methods from PBE and r²SCAN to hybrids and G₀W₀, it took 0.2 eV off the gap in the median, and up to 0.5."]}, "caution": "Some of these results are doubtful; see the notes after them.", "values": {"volume_Å3_per_atom": 162.48, "density_g_per_cm3": 1.04, "formation_energy_eV_per_atom": -0.918, "band_gap_eV": 4.74, "least_direct_gap_eV": 4.74, "magnetic_order": "none"}, "structure": {"cell": {"a": 14.243, "b": 10.312, "c": 19.012, "beta": 111.42}, "sites": [["Al", "4e", 0.1382, 0.0121, 0.0357], ["I", "4e", 0.0055, 0.6441, 0.4334], ["I", "4e", 0.2222, 0.3433, 0.4719], ["I", "4e", 0.2422, 0.6159, 0.6479]], "relaxed_in": "B3LYP", "starting_structure": "a measured one from the Crystallography Open Database", "before_relaxation": {"space_group": "P2_1/c", "cell": {"a": 9.591, "b": 6.069, "c": 11.902, "beta": 108.05}, "sites": [["Al", "4e", 0.1947, 0.0019, 0.0485], ["I", "4e", 0.0008, 0.7312, 0.3833], ["I", "4e", 0.3274, 0.2495, 0.4538], ["I", "4e", 0.3295, 0.7448, 0.7094]]}}, "measured": ["The calculation began from the structure of COD 8104000 (Zeitschrift für Kristallographie 219, 88, 2004)."], "notes_on_the_results": {"notes": ["Relaxed AlI₃: space group P2_1/c, 16 atoms in the primitive cell, 162.48 Å³ per atom, 1.04 g/cm³", "Neighbours: Al has 4 I (2 at 2.49 and 2 at 2.70 Å) [AlI₄ tetrahedron, angles 94 to 120°]. I1 has 2 Al at 2.70 Å (86° apart). I2 has 1 Al at 2.49 Å. I3 has 1 Al at 2.49 Å. The shortest Al–Al distance is 3.67 Å.", "The strongest bonds, judged by their lengths, form separate Al₂I₆ groups, and the shortest contact between those is I–I at 7.47 Å.", "Formation energy: −0.918 eV per atom, from fcc Al (space group Fm-3m) and solid I₂ (space group Cmce).", "Magnetism: no moments.", "r²SCAN had relaxed the crystal to 45.36 Å³ per atom.", "Band gap (B3LYP): 4.74 eV, direct, at Γ. Spin–orbit coupling, which is left out, may narrow this gap. In our tests on 207 iodides, pooled over methods from PBE and r²SCAN to hybrids and G₀W₀, it took 0.2 eV off the gap in the median, and up to 0.5. On this structure r²SCAN's gap is 3.88 eV, and direct."], "on_the_method": {"caveats": ["Its layers, chains or molecules are all but unbound in this functional, so its volume probably depends on where the relaxation stopped."]}}, "run_times": {"this_calculation": ["r²SCAN single point, 2 runs (16 atoms): 12 s (2 k-points) and 22 s (18 k-points, spin-polarised) on 4 vCPUs (AMD EPYC).", "r²SCAN single point (16 atoms, 18 k-points): 16 s on 16 vCPUs (AMD EPYC).", "r²SCAN relaxation, 2 runs (16 atoms): 11 s (48 k-points, 2 steps) and 12 s (18 k-points, 6 steps) on 16 vCPUs (AMD EPYC).", "B3LYP relaxation, 2 runs (16 atoms): 36 s (2 k-points, 2 steps) and 9.1 min (9 k-points, 19 steps) on 16 vCPUs (AMD EPYC).", "r²SCAN single point with band energies, 2 runs (16 atoms, 9 k-points): 15 s (bands at 6 k-points) and 31 s (bands at 23 k-points) on 16 vCPUs (AMD EPYC).", "B3LYP single point (16 atoms, 2 k-points): 11 s on 32 vCPUs (AMD EPYC).", "Together these used 3.1 vCPU-hours."]}}